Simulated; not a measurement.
{"material": "amorphous Dy₀.₇Ga₀.₃O₁.₅ on GaN", "family": "amorphous insulators on GaN and silicon carbide", "design": {"channel": "GaN", "host": "Dy", "guest": "Ga", "share": 0.3, "nitrogen": 0}, "what": "band alignment of amorphous Dy₀.₇Ga₀.₃O₁.₅ on GaN(0001)", "method": "The line-up is the mean of 10 stacks in r²SCAN, and the insulator's edges are the median of 6 vibrating cells in dielectric-dependent PBE0. All were quenched with the learned potential PET-MAD. The channel's edges are HSE06's, with spin–orbit coupling. The code is our DFT code, but for the channel's lattice and spin–orbit shift and the permittivity, which are VASP's. The interfaces are abrupt, with no interlayer. A stack has a gap if r²SCAN gives it over 0.3 eV at its one k-point. The others are averaged in, and the barriers are unsound if they are the majority. The optical permittivity is from r²SCAN in VASP.", "check_against_measurements": {"summary": "Barriers for holes were compared with 18 photoemission values from three groups, mostly of simple oxides on GaN. A change of insulator within one group's values was 0.63 eV off, against 1.03 eV for predicting no change, but among the metal oxides alone it was hardly better than predicting no change. Barriers for electrons failed the same check (1.6 eV off, no better than no change), and oxynitrides, the interface's own dipole and the other properties are unchecked.", "properties": {"barrier for holes": {"bar": "missed, with an error in a change of 0.63 eV, where 0.5 was allowed and predicting no change gives 1.03", "least_change_taken_as_resolved": "0.65 eV"}}, "failed": {"barrier for electrons": "an error in a change of 1.63 eV, against a bar of 0.50 and 1.60 for predicting no change"}}, "caveats": ["The learned potential treated Dy as Y. DFT has Dy with its 4f shell in the core, so the edges leave out any 4f levels.", "The hybrid's gaps of these glasses can miss those of real films by about 2 eV either way. Silica's is 9.9 eV against a measured 8.9 (Afanas'ev and Stesmans, 2000), and MgO's barriers on GaN are 2.3 eV for holes and 0.1 for electrons, against a measured 1.2 and 2.8 (Supardan and colleagues, 2019)."], "caution": "Some of these results are doubtful; see the notes after them.", "percent_of_stacks_with_a_gap": 100.0, "channel_gap_ev": 3.154, "values": {"electron_barrier_ev": 1.066, "hole_barrier_ev": 1.251, "insulator_gap_ev": 5.471, "density_g_cm3": 7.317, "optical_permittivity": 3.644}, "standard_errors_of_sampling": {"electron_barrier_ev": 0.099, "hole_barrier_ev": 0.078, "insulator_gap_ev": 0.078, "density_g_cm3": 0.08, "optical_permittivity": 0.029}, "definitions": "The barrier for holes is the channel's valence edge less the insulator's, and that for electrons is the insulator's conduction edge less the channel's. By our own rule, the glass's valence edge passes over one filled level for every 20 anions, which in oxides usually puts it 0.2 to 0.7 eV under the highest, and with nitrogen can put it further. Its conduction edge passes over up to as many empty levels that are spread over fewer than ten atoms.", "notes_on_the_results": {"known_limit": "Against 12 measured cases on GaN and SiC, ten of this method's conduction edges were within about 0.8 eV, as often high as low. MgO's was about 3 eV too low, and that of an oxide of Al and Ti 1.5 eV too high. So a change in the barrier for electrons between insulators was no better than predicting none. Where our DFT code holds a lanthanide's 4f shell in the core, it uses pslibrary's PAW files with an added f projector. That projector was set by agreement with VASP, so a repeat in VASP isn't wholly independent. "}, "run_times": ["r²SCAN and HSE06 on the channel's crystal in our DFT code (4 atoms): 11 s on 16 vCPUs (Intel Xeon).", "melt, quench and vibrations of the glass with PET-MAD, 6 runs (100 atoms): 1,215 to 1,821 s each on 4 vCPUs (AMD EPYC, Intel Xeon).", "r²SCAN relaxation of the glass in our DFT code, 6 runs (100 atoms): 254 to 564 s each on 16 vCPUs (AMD EPYC, Intel Xeon).", "levels of the glass in our DFT code, once with HSE06 and twice with dielectric-dependent PBE0, 6 runs (100 atoms): 234 to 419 s each on 16 vCPUs (AMD EPYC).", "melt and quench of the insulator on the channel with PET-MAD, 10 runs (287 atoms): 783 to 1,581 s each on 16 vCPUs (AMD EPYC, Intel Xeon).", "r²SCAN relaxation of the stack in our DFT code, 10 runs (377 atoms): 575 to 820 s each on 16 vCPUs (AMD EPYC, Intel Xeon)."]}